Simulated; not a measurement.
{"formula": "C14H10CdO6", "space_group": "P2/c", "property": "band gap under pressure", "method": {"name": "r²SCAN+rVV10, from cells of slightly less and more volume with the shape and atoms relaxed, at 0 K", "program": "dft", "known_error": "In our tests of r²SCAN on nine mostly stiff crystals without moments, the gap's dE/d ln V was on average 1.0 eV from the measured one and its dE/dP 7 meV per GPa, though a soft crystal's error per GPa can be many times that."}, "notes": ["Its molecules, chains or layers are only weakly bound to one another, so the modulus, and any slope per GPa, is rough.", "The remaining notes are on the crystal's structure and ground state.", "The gap in r²SCAN+rVV10 is typically 20 to 30% too narrow, by our tests."], "caution": "Some of these results are doubtful; see the notes after them.", "structure": {"cell": {"a": 14.211, "b": 6.393, "c": 6.914, "beta": 101.05}, "sites": [["Cd", "2e", 0, 0.1537, 0.25], ["H", "4g", 0.0357, 0.4019, 0.849], ["H", "4g", 0.1782, 0.4655, 0.124], ["H", "4g", 0.3254, 0.0715, 0.4598], ["H", "4g", 0.334, 0.3607, 0.7476], ["H", "4g", 0.4815, 0.1055, 0.0814], ["C", "4g", 0.15, 0.0743, 0.9695], ["C", "4g", 0.242, 0.1837, 0.0377], ["C", "4g", 0.2446, 0.3858, 0.1152], ["C", "4g", 0.3279, 0.0834, 0.0246], ["C", "4g", 0.3313, 0.4835, 0.1855], ["C", "4g", 0.4148, 0.1811, 0.0925], ["C", "4g", 0.4164, 0.3787, 0.1783], ["O", "2e", 0, 0.5031, 0.25], ["O", "2f", 0.5, 0.4848, 0.25], ["O", "4g", 0.0707, 0.171, 0.966], ["O", "4g", 0.1511, 0.1127, 0.4121]], "relaxed_in": "r²SCAN+rVV10", "starting_structure": "a measured one from the Crystallography Open Database"}, "values": {"gap_slope_with_pressure_meV_per_GPa": -254, "gap_slope_with_log_volume_eV": 2.75, "least_direct_gap_slope_with_log_volume_eV": 2.7, "hydrostatic_bulk_modulus_GPa": 10.8}, "ground_state": {"method": "r²SCAN+rVV10", "program": "dft", "energy_above_hull_meV_per_atom": 184, "band_gap_eV": 3.19, "magnetic_order": "none"}, "notes_on_the_results": {"notes": ["With 2% less and more volume (steps of 0.02 in ln V), and the shape and atoms relaxed, the pressure changes by +0.24 and −0.20 GPa, which is a bulk modulus of 10.8 GPa. Each 1% of volume changes a by −0.01%, b by 0.40% and c by 0.63%, and the angles too.", "The r²SCAN+rVV10 gap changes by −58 meV when squeezed and by +52 meV when stretched, so dE/d ln V is 2.75 eV and dE/dP is −254.1 meV per GPa.", "The least direct gap changes by −57 meV when squeezed and by +51 meV when stretched, so its dE/d ln V is 2.70 eV and its dE/dP is −250.1 meV per GPa.", "Its elastic constants didn't settle whether the structure is mechanically stable, and these results are for it with its symmetry kept.", "The remaining notes are on the crystal's structure and ground state.", "Its volume ends 7% smaller than in the measured structure from which it began. The calculation leaves out thermal and zero-point expansion."]}, "run_times": {"this_property": ["r²SCAN+rVV10 relaxation in a fixed cell, 7 runs (62 atoms, 72 k-points): from 40 s (1 step) to 4.7 min (8 steps) on 16 vCPUs (Intel Xeon), summing to 14 min.", "r²SCAN+rVV10 single point with band energies, 3 runs (62 atoms, 18 k-points, bands at 27 k-points): 14 to 24 s each on 16 vCPUs (Intel Xeon), summing to 61 s.", "Together these used 4.0 vCPU-hours."]}}